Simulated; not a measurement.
{"formula": "Zr3AlC", "space_group": "Cmcm", "property": "surface energy and work function", "of": {"face": "(0 0 1)", "terminations": ["ZrAl, with Zr at 1.90 Å beneath it as cut", "Zr, with C at 0.38 Å beneath it as cut"]}, "method": {"name": "r²SCAN on a slab", "program": "dft", "known_error": "In our r²SCAN tests, work functions were 0.2 eV too low on average and up to 0.7 (37 faces of 16 crystals), and five elements' mean surface energies within 21% of measurement; compounds' are untested."}, "notes": ["The surface stress is rough: in our test on one face of a metal, it went from 0.8 to 1.9 N/m with the mesh and the thickness.", "The cut breaks 20.1 Zr–Zr (3.25 to 3.32 Å), 15.1 Zr–Al (2.93 to 3.02 Å) and 5.0 Zr–C (2.34 Å) bonds per nm², for the two new faces together.", "The slab's two sides differ, so its energy and stress are their means, and any pair of numbers is in the order of the terminations.", "The slab is bare and stoichiometric. A learned potential (PET-OMat) chose its cut and starting positions, from which r²SCAN relaxed it, with its middle held. A reconstruction may have been missed, and no other thickness was tried."], "structure": {"cell": {"a": 3.409, "b": 11.671, "c": 9.15}, "sites": [["Zr", "4c", 0, 0.0439, 0.25], ["Zr", "8f", 0, 0.3722, 0.0419], ["Al", "4c", 0, 0.7491, 0.25], ["C", "4a", 0, 0, 0]], "relaxed_in": "r²SCAN", "starting_structure": "a calculated one from the Alexandria database", "slab": {"atoms": 20, "thickness_A": 18.3, "surface_cell": {"a": 3.41, "b": 6.08, "gamma": 73.7}}}, "values": {"mean_surface_energy_J_per_m2": 1.95, "work_function_eV": [3.83, 3.53], "mean_tensile_surface_stress_averaged_over_directions_N_per_m": 2.5, "outer_atoms_move_out_from_slab_middle_A": [{"Zr": -0.15, "Al": 0.03}, {"Zr": -0.05}]}, "ground_state": {"method": "r²SCAN", "program": "dft", "energy_above_hull_meV_per_atom": 2, "magnetic_order": "none"}, "run_times": {"this_property": ["The learned potential PET-OMat, first guess at the structure, which DFT may not use (10 atoms): 7 s on 4 vCPUs (Intel Xeon).", "The learned potential PET-OMat, screening and relaxations of candidate slabs, 3 runs (at most 112 atoms): from 36 s (1 face) to 2.8 min (14 faces) on 16 vCPUs, summing to 4.1 min.", "r²SCAN relaxation in a fixed cell, 2 runs (cell with vacuum): 48 s (30 atoms, 33 k-points, 6 steps) and 56 s (20 atoms, 66 k-points, 5 steps) on 16 vCPUs.", "r²SCAN single point, 2 runs (cell with vacuum): 50 s (30 atoms, 64 k-points) and 55 s (20 atoms, 144 k-points) on 16 vCPUs (AMD EPYC).", "r²SCAN single point, 5 runs: from 43 s (10 atoms, 1,152 k-points) to 3.8 min (30 atoms, 96 k-points, cell with vacuum) on 4 vCPUs, summing to 9.7 min.", "r²SCAN relaxation in a fixed cell, 2 runs (30 atoms, 44 k-points, cell with vacuum): 1.9 min (4 steps) and 3.1 min (5 steps) on 4 vCPUs (Intel Xeon).", "Together these used 3.0 vCPU-hours.", "These runs were for 4 cuts of its faces together."]}}